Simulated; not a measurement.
{"formula": "Na2CO3·10H2O", "space_group": "Cc", "property": "spin–orbit splittings at the band edges", "method": {"name": "r²SCAN with spin–orbit coupling", "program": "dft", "known_error": "In our tests on 11 semiconductors with no atom heavier than tellurium, r²SCAN's split-off energies were typically 5% under the measured ones (in Carrier and Wei, arXiv:cond-mat/0403409), while its gaps are usually too narrow, and its spin splittings have had only one test against measurement (Sakano et al., arXiv:1205.3005)."}, "notes": ["The bands, and so the gap, were made self-consistent with spin–orbit coupling, with no atom moved.", "The remaining notes are on the crystal's structure and ground state.", "In a crystal of molecules, the gap in r²SCAN+rVV10 was typically 35 to 45% narrower than by G₀W₀ in our tests."], "values": {"r²SCAN_gap_without_the_coupling_eV": 5.08, "r²SCAN_gap_with_the_coupling_eV": 5.08, "valence_top_at": "Γ", "conduction_bottom_at": "Γ", "valence_spin_splitting_meV": 0, "valence_spin_splitting_coefficient_α_eV_Å": "under 0.05", "conduction_spin_splitting_meV": 0, "conduction_spin_splitting_coefficient_α_eV_Å": "under 0.05"}, "structure": {"cell": {"a": 12.494, "b": 8.621, "c": 12.451, "beta": 115.05}, "sites": [["Na", "4a", -0.0016, 0.0373, -0.0029], ["Na", "4a", 0.2347, 0.4618, 0.7462], ["H", "4a", 0.0034, 0.4613, 0.2562], ["H", "4a", 0.0283, 0.2045, 0.6569], ["H", "4a", 0.0524, 0.369, 0.9349], ["H", "4a", 0.0518, 0.2545, 0.1898], ["H", "4a", 0.0995, 0.3828, 0.4968], ["H", "4a", 0.1373, 0.1149, 0.2427], ["H", "4a", 0.1356, 0.2331, 0.8526], ["H", "4a", 0.1588, 0.2836, 0.0344], ["H", "4a", 0.1839, 0.2442, 0.5619], ["H", "4a", 0.1966, 0.1226, 0.7964], ["H", "4a", 0.2461, 0.0125, 0.6517], ["H", "4a", 0.2546, 0.0187, 0.5303], ["H", "4a", 0.2614, 0.3706, 0.4704], ["H", "4a", 0.3022, 0.2237, 0.2131], ["H", "4a", 0.2917, 0.2627, 0.3874], ["H", "4a", 0.3483, 0.3262, 0.1375], ["H", "4a", 0.429, 0.2146, 0.0468], ["H", "4a", 0.4465, 0.2677, 0.851], ["H", "4a", 0.4732, 0.385, 0.7732], ["H", "4a", 0.4757, 0.0186, 0.6212], ["C", "4a", 0.3754, 0.0066, 0.8906], ["O", "4a", 0.0375, 0.4502, 0.1984], ["O", "4a", 0.0554, 0.1399, 0.1913], ["O", "4a", 0.0884, 0.2669, 0.9588], ["O", "4a", 0.1578, 0.2226, 0.7853], ["O", "4a", 0.1804, 0.3582, 0.5538], ["O", "4a", 0.2035, 0.0468, 0.5696], ["O", "4a", 0.2838, 0.3162, 0.1633], ["O", "4a", 0.2906, 0.061, 0.3028], ["O", "4a", 0.3016, 0.3682, 0.4171], ["O", "4a", 0.3643, 0.0348, 0.9862], ["O", "4a", 0.4335, 0.3757, 0.8264], ["O", "4a", 0.4546, 0.3156, 0.0857], ["O", "4a", 0.47, 0.0471, 0.8803]], "relaxed_in": "r²SCAN+rVV10", "starting_structure": "a measured one from the Crystallography Open Database"}, "ground_state": {"method": "r²SCAN+rVV10", "program": "dft", "energy_above_hull_meV_per_atom": 0, "magnetic_order": "none"}, "notes_on_the_results": {"notes": ["Without the coupling, neither edge is a threefold level that lies clear of the other bands, so no split-off energy is given.", "Spins at the valence edge: the band's two branches lie within 1 meV of each other. Near Γ they have no splitting that is linear in k, or one with a coefficient under 0.05 eV Å.", "Spins at the conduction edge: the band's two branches lie within 1 meV of each other. Near Γ they have no splitting that is linear in k, or one with a coefficient under 0.05 eV Å."]}, "run_times": {"this_property": ["r²SCAN single point, 2 runs (72 atoms): 18 s (18 k-points) and 32 s (75 k-points) on 16 vCPUs (Intel Xeon).", "r²SCAN single point with band energies, 2 runs (72 atoms, 18 k-points): 14 s (bands at 14 k-points) and 26 s (bands at 50 k-points) on 16 vCPUs (AMD EPYC).", "r²SCAN+SOC single point with band energies (72 atoms, 18 k-points, with a search for the band edges over many further k-points): 2.5 min on 16 vCPUs (Intel Xeon).", "Together these used 64 vCPU-minutes."]}}